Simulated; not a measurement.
{"formula": "MnWO3F2", "space_group": "Cmcm", "property": "lattice thermal conductivity", "of": {"temperature_K": 300}, "method": {"name": "harmonic phonons by finite displacements in r²SCAN+U", "program": "Our DFT code for the forces and phonopy 4.13 for the interpolation, with our own scripts for the force constants and sums", "known_error": "In our tests of r²SCAN, 11 of 136 crystals with a measured structure had an imaginary mode, and in 7 crystals whose lowest mode was at 20i to 73i cm⁻¹, VASP's lay within 9 cm⁻¹ of it."}, "notes": ["Its magnetic state has less symmetry than its space group, as has any distortion that comes with it, which can split modes, and where it makes two kinds of one named point, the softer is listed.", "Wavevectors q are in the reciprocal axes of the conventional cell.", "The values leave out spin–orbit coupling.", "The remaining notes are on the crystal's structure and ground state.", "In our tests on oxides of divalent Mn or Ni, the gap in r²SCAN with a U was mostly too narrow, by up to 1.8 eV.", "r²SCAN+U can choose the wrong magnetic order, or give one to a crystal that really has none."], "caution": "Some of these results are doubtful; see the notes after them.", "structure": {"cell": {"a": 3.668, "b": 10.369, "c": 9.787}, "sites": [["Mn", "4a", 0, 0, 0], ["W", "4c", 0, 0.2737, 0.25], ["O", "4c", 0, 0.8194, 0.25], ["O", "8f", 0, 0.1667, 0.112], ["F", "8f", 0, 0.4331, 0.111]], "relaxed_in": "r²SCAN+U (U = 1.7 eV on Mn and 3 eV on W)", "starting_structure": "a calculated one from the Open Quantum Materials Database"}, "values": {"conductivity_W_per_m_K": null}, "ground_state": {"method": "r²SCAN+U", "program": "our DFT code", "energy_above_hull_meV_per_atom": 0, "magnetic_order": "antiferromagnetic"}, "notes_on_the_results": {"notes": ["No conductivity was calculated, since the Boltzmann equation needs every phonon to be real.", "There are imaginary modes at 4 of the 8 wavevectors that were calculated. The lowest calculated mode is 44i cm⁻¹ at q = (1/2, 1/2, 0). It has 48% of its kinetic energy on O, 32% on Mn and 18% on F. O moves furthest. So the crystal would distort at 0 K, unless zero-point motion prevents it. Heat can make such a structure stable, which harmonic phonons can't show.", "The remaining notes are on the crystal's structure and ground state.", "The crystal's relaxation began in space group P2_1/m with 14 atoms in the primitive cell, and ended within 0.03 Å of the higher symmetry of space group Cmcm."]}, "run_times": {"this_property": ["Our DFT code, r²SCAN+U single point, 110 runs (spin-polarised): from 17 s (28 atoms, 48 k-points) to 2.8 min (56 atoms, 24 k-points) on 16 vCPUs, summing to 85 min.", "Our DFT code, PBEsol+U single point (28 atoms, 36 k-points, spin-polarised): 29 s on 4 vCPUs (AMD EPYC).", "Our DFT code, PBEsol+U single point (28 atoms, 96 k-points, spin-polarised): 24 s on 16 vCPUs (AMD EPYC).", "Our DFT code, PBEsol+U relaxation (28 atoms, 36 k-points, spin-polarised, 7 steps): 20 s on 16 vCPUs (AMD EPYC).", "Our DFT code, PBEsol+U single point with band energies, 3 runs (28 atoms, 96 k-points, spin-polarised): from 18 s (bands at 16 k-points) to 30 s (bands at 78 k-points) on 16 vCPUs (AMD EPYC), summing to 74 s.", "Our DFT code, PBEsol+U DFPT permittivity and Born charges with their ground state (28 atoms, 36 k-points, further k-points of its own for the field's response, spin-polarised): 82 s on 16 vCPUs (AMD EPYC).", "phonopy, phonon spectrum and thermal properties from given force constants (14 atoms): 5 s on 4 vCPUs (AMD EPYC).", "phonopy, phonon density of states from given force constants (14 atoms): 3 s on 4 vCPUs (AMD EPYC).", "Together these used 24 vCPU-hours."]}}